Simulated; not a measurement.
{"formula": "Mg4MnNb3N8", "space_group": "R-3m", "property": "band gap", "method": {"name": "HSE06, without phonons or spin–orbit coupling", "program": "dft", "known_error": "In our tests HSE06 left no gap in two magnets that are measured to have one of about 1 eV or more."}, "notes": ["The calculation keeps the crystal's symmetry, so it could miss a gap that needs orbitals or charges to order, or atoms to pair.", "The remaining notes are on the crystal's structure and ground state.", "r²SCAN can give a metal moments that are too large, or that the real one lacks, and can choose the wrong order."], "caution": "The crystal's structure or ground state is in some doubt; see the notes after the results.", "structure": {"cell": {"a": 6.141, "c": 15.227}, "sites": [["Mg", "3a", 0, 0, 0], ["Mg", "9e", 0.5, 0, 0], ["Mn", "3b", 0, 0, 0.5], ["Nb", "9d", 0.5, 0, 0.5], ["N", "6c", 0, 0, 0.2472], ["N", "18h", 0.1693, 0.8307, 0.5791]], "relaxed_in": "r²SCAN", "starting_structure": "a calculated one from the Alexandria database"}, "values": {"band_gap_eV": 0.0}, "ground_state": {"method": "r²SCAN", "program": "dft", "energy_above_hull_meV_per_atom": 77, "band_gap_eV": 0.0, "magnetic_order": "ferromagnetic"}, "notes_on_the_results": {"notes": ["Neither spin has a gap at the Fermi level in HSE06.", "The remaining notes are on the crystal's structure and ground state.", "Without a U, r²SCAN may turn an insulating nitride with moments into a metal: in our tests HSE06 opened a gap of over 0.3 eV in 12 of 40 such metals."]}, "run_times": {"this_property": ["HSE06 single point with band energies, 2 runs (16 atoms, 108 k-points, bands at 6 k-points, spin-polarised): 90 s to 2.9 min each on 16 vCPUs.", "PBEsol+U single point, 2 runs (16 atoms, 16 k-points, spin-polarised): 5 to 6 s each on 4 vCPUs (Intel Xeon).", "PBEsol+U search for the lowest filling of the orbitals (16 atoms, 16 k-points, spin-polarised, light settings): 67 s on 4 vCPUs (Intel Xeon).", "Together these used 75 vCPU-minutes."]}}